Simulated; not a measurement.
{"step": "RhCl3* → RhCl2* + Cl*", "covered_by": "CH3*, 7 in the cell, or 7.0 a nm²", "face": "Rh(111)", "about": "Part of a network of reactions for the thermal atomic layer deposition of Rh on itself. The slab was cut from the crystal at rev-vdW-DF2's lattice (a = 3.811 Å), and is 6.6 Å thick, with its lowest 50% of atoms held. In rev-vdW-DF2's tests of this slab with Cl, CO and an adatom, a finer k-mesh than the energies' moved an energy of adsorption by up to 0.01 eV (0.6%), a wider cell (where the site was the same) by 0.04 eV (2.1%), and more held layers by 0.06 eV (3.0%), where the percentages are of those energies' mean size. The clean slab has no moment in rev-vdW-DF2, but r²SCAN+rVV10 has a magnetic state that is 3 meV an atom lower, which isn't used.", "method": "Plane-wave PAW DFT in our DFT code. rev-vdW-DF2 made the structures and vibrations, from starts that learned potentials proposed, and r²SCAN+rVV10, optB88-vdW and RPBE are single points on those structures. optB88-vdW is close kin to rev-vdW-DF2, so their agreement shows little. RPBE has no dispersion, so it binds large fragments too weakly, to the slab and to each other. A star marks what is adsorbed. Energies are electronic, with no zero-point energy unless they say so. PET-MAD ran with D3 dispersion. The slab is Rh64, with its lowest 32 atoms held, in a cell of 1.01 nm² by 25 Å, with a dipole correction. Its k-mesh is 2×2 shifted for structures and 3×3 shifted for energies, which are extrapolated from a Gaussian smearing of 0.2 eV. Each energy had a search for lower electronic states. rev-vdW-DF2's also tested for a magnet, and the other methods have spin only where it found one. In a bond or a structure the slab's atoms are marked (s) and the layer's (l), and z is from the slab's highest atom under the layer alone. Atoms count as bonded within 1.22 times the sum of their covalent radii plus 0.1 Å, and hollows of different stacking aren't told apart. Wavenumbers are with the slab held still, so by the reduced mass the stretch of a bond to one of its atoms is too low, by up to about half where that atom is much the lighter. The layer is held still too, so the stretch of a heavy atom's bond to one of its light atoms can be several times too low. The layer's copies are spectators, and whatever the equation names is added to them. Every structure has that same count, which stay whole on the slab but are arranged anew, and its energy is taken against the layer alone, as its own search arranged it, which needn't be the lowest way. What is added can squeeze the spectators into the rest of a small cell, which can cost more than on a wide face at this coverage. Only a metal atom that is added, bare or in a complex, may bond to spectators, and not if one of its ligands is their like. Any other bond to one counts as another species, and so as another step. Whether such a layer would form, or last at a process's temperature, isn't tested here. Each reactant and product is at its lowest found, in a cell of its own with the whole layer. But RhCl3* was sought by landing the free molecule, so a lower form may lie behind a barrier. A path may pass through such a form, and the values still count from the given one.", "the_layer_alone_in_rev-vdW-DF2": {"copies_by_their_bonds": {"C to 3 Rh": 4, "C to 1 Rh": 3}}, "search": "The learned potential PET-MAD began 18 scans and 40 guesses with the bonds half made, tried tops in 112 further arrangements of the spectators, and refined the lowest. DFT tried 2 of its lowest paths, and a lower one may exist. Moves between sites, of the spectators too, are taken to be faster than the step.", "known_errors": ["Against 15 barriers of small molecules on Ru, Rh, Ir and NiAl, derived from measurements (three are those of functionals that match molecular beams, one of them RPBE), the mean absolute error was 0.41 eV (46% of the mean size) in rev-vdW-DF2, 0.50 (55%) in r²SCAN+rVV10, 0.35 (39%) in optB88-vdW and 0.16 (18%) in RPBE. On average rev-vdW-DF2 put the 7 from the gas 0.56 eV (77%) too low, the 5 splittings on the surface 0.29 eV (31%) too low and the 3 recombinations 0.28 eV (22%) too high. In rev-vdW-DF2, 29 differences between them of over 0.2 eV (0.87 on average) were 58% off, and 86% had the right sign. So rev-vdW-DF2 missed our pass mark (0.2 eV and 25%, with differences under 50% off and 85% right in sign). RPBE met it. Trends between faces are barely tested. No measured case had a halogen, a precursor or a large ligand, or was on Mo or a silicide.", "In all 26 whole reactions that were checked against tabulated enthalpies (of metal halides, carbonyls and RuO₄), all four methods put the way from the gaseous precursor to the film too far uphill, by a mean 1.6 to 1.9 eV a molecule (47% to 57% of the mean size). Their spread doesn't show this error, and how it's shared among the steps is unknown.", "That check is of clean faces. Among spectators only two values were checked, water's binding among O on Ru and CO's barrier to burning among O on Rh (with 0.44 of a layer, against the measured 0.5), and the mean absolute error was 0.18 eV (20% of the mean size) in rev-vdW-DF2, 0.33 (37%) in r²SCAN+rVV10, 0.18 (21%) in optB88-vdW and 0.27 (30%) in RPBE. These are too few for a pass.", "A lower arrangement may exist. A fragment that is no step's reactant has seldom had such a start.", "Of 161 random states and tops on covered faces, a search twice as long from another seed found one lower by over 0.1 eV for 29 (18%), by 1.12 eV at most, and only a higher one for 25. It found one for 1 of the 2 that had none.", "In 14 random cases with no spin in the narrower cells, VASP's r²SCAN+rVV10 gave the saddles' heights over their two ends within 0.008 eV of this program's on average (1.0% of their mean size), and 0.04 eV at worst."], "outcome": "The top is a saddle that was converged on DFT's forces, with a negative curvature along its mode. DFT relaxations from its two sides gave the structures before and after it. Those could stop at 0.05 eV/Å, so either may be a shelf and no true minimum.", "top_above_the_reactants_eV": {"covered": {"rev-vdW-DF2": 0.62, "r²SCAN+rVV10": 0.66, "optB88-vdW": 0.58, "RPBE": 0.54, "range": "0.12 eV, 20% of their mean size (0.08 eV without RPBE)"}, "clean": {"rev-vdW-DF2": 0.36, "r²SCAN+rVV10": 0.28, "optB88-vdW": 0.37, "RPBE": 0.42}}, "top_above_the_free_molecule_eV": {"covered": {"rev-vdW-DF2": -3.0, "r²SCAN+rVV10": -3.2, "optB88-vdW": -3.14, "RPBE": -0.8, "range": "2.40 eV, 95% of their mean size (0.20 eV without RPBE)", "signs": "agree"}, "clean": {"rev-vdW-DF2": -4.56, "r²SCAN+rVV10": -5.04, "optB88-vdW": -4.51, "RPBE": -2.68}}, "rise_of_the_top_from_the_clean_face_eV": {"rev-vdW-DF2": 1.56, "r²SCAN+rVV10": 1.84, "optB88-vdW": 1.37, "RPBE": 1.88, "range": "0.51 eV, 31% of their mean size (0.47 eV without RPBE)", "signs": "agree"}, "entrance": "PET-MAD pressed the molecule through the layer onto the slab and lifted it off in several ways, and DFT relaxed only the highest point of the lowest one or two, with the height of its centre held and springs that keep its bonds from stretching far, which can raise it. A point whose layer then moved by over 0.8 Å is passed over, so the easiest way in may be lower. It lay 2.5 Å from the slab, and at -1.36 eV against the free molecule in rev-vdW-DF2. So no clear barrier over the gas was seen, but the potential may hide one further in. The layer moved by up to 0.3 Å in that relaxation, so a point further in may lie higher.", "rates": {"about": "By transition-state theory, at kT/h over the highest in free energy of the top and the two sides, with no tunnelling, diffusion or count of equivalent paths. Where two fragments meet, a constant is per site, and is to be multiplied by both coverages. The adsorbate's atoms vibrate harmonically on a rigid slab, with imaginary modes and those under 50 cm⁻¹ raised to that, which understates the entropy of what is loosely bound. They leave out the layer's own vibrations and the entropy of its arrangements. The products apart have no energy here, so no rise to them is counted.", "°C": [200, 300, 400], "forward": {"rev-vdW-DF2_zero_point_change_to_the_top_eV": 0.0, "rev-vdW-DF2_prefactor_over_the_top_at_300_°C_per_s": "1.3e+12", "log10_rate_constant_per_s": {"rev-vdW-DF2": [5.5, 6.7, 7.5], "r²SCAN+rVV10": [5.1, 6.3, 7.2], "optB88-vdW": [6.0, 7.0, 7.8], "RPBE": [6.4, 7.4, 8.1], "range": [1.3, 1.1, 0.9], "range_without_RPBE": [0.9, 0.7, 0.6]}}, "from_the_gas": {"about": "Of an ideal gas that is trapped at every collision, and then either leaves or takes this step, on 15 sites a nm². It assumes a free way to where the path begins, which may be a ready hole in the layer, so the real chance may be orders of magnitude lower.", "collisions_per_site_and_s_at_10_Pa": [5600.0, 5100.0, 4700.0], "log10_chance_per_collision_if_the_way_in_is_free": {"rev-vdW-DF2": [0.0, 0.0, 0.0], "r²SCAN+rVV10": [0.0, 0.0, 0.0], "optB88-vdW": [0.0, 0.0, 0.0], "RPBE": [0.0, -0.3, -0.9], "range": [0.0, 0.3, 0.9], "range_without_RPBE": [0.0, 0.0, 0.0]}}}, "in_rev-vdW-DF2": {"apart": {"RhCl3*": "Rh to 3 Rh; Cl to 2 Rh (×2)"}, "along_the_path": {"before": {"eV_against_the_top_on_the_structures_mesh": -0.25, "parting_Rh1–Cl4_Å": 2.36, "bonded": "Rh to 3 Rh; Cl to 1 Rh (×2)"}, "top": {"eV_against_the_top_on_the_structures_mesh": 0.0, "parting_Rh1–Cl4_Å": 3.04, "bonded": "Rh to 3 Rh; Cl to 1 Rh (×2); Rh to a spectator's H; Rh to a spectator's C"}, "after": {"eV_against_the_top_on_the_structures_mesh": -0.12, "parting_Rh1–Cl4_Å": 3.5, "bonded": "Rh to 3 Rh; Cl to 2 Rh (×2); Rh to a spectator's H; Rh to a spectator's C"}}, "at_the_top": {"bonds_to_the_slab_Å": {"Rh1–Rh(s)": [2.57, 2.64, 2.66], "Cl3–Rh(s)": [2.37], "Cl4–Rh(s)": [2.34]}, "own_bonds_Å": {"Rh1–Cl2": 2.31, "Rh1–Cl3": 2.29}, "bader_charge_e": -0.77, "bader_charges_e": {"Rh1": 0.45, "Cl2": -0.45, "Cl3": -0.34, "Cl4": -0.43}, "work_function_eV": {"the_layer_alone": 4.25, "with_it": 5.71}, "wavenumbers_cm-1": "42 84 86 106 122 139 151 155 229 237 313 332", "to_the_nearest_spectators_Å": ["Rh1–H(l) 1.81", "Rh1–C(l) 2.41", "Cl3–H(l) 2.41", "Cl4–H(l) 2.56"], "structure_Å": "Rh1 0.00 0.00 1.99; Cl2 0.22 0.29 4.28; Cl3 1.72 -1.51 2.15; Cl4 -2.92 -0.84 2.13; Rh(s) -1.43 0.75 -0.10; Rh(s) -0.16 -1.58 -0.14; Rh(s) 1.24 0.73 -0.13; Rh(s) 2.51 -1.62 -0.08; Rh(s) -2.83 -1.60 -0.09; H(l) -1.15 1.30 2.53; C(l) -1.28 2.00 1.61; H(l) 3.72 -0.19 2.28; H(l) -1.25 -2.76 2.33"}}, "notes": ["On the clean face, the saddle's mode hardly changes the reacting Rh–Cl distance, so it's mainly another motion, such as a turn, a slide or an approach to the slab."], "doubts": ["Some of these results are doubtful; see the notes after them."], "notes_on_the_results": {"doubts": ["In rev-vdW-DF2 2 of 5 starts of RhCl3* on the clean face didn't stay as they were. The lowest of those became RhCl2* + Cl*, 0.22 eV below the given state, which may be short-lived.", "On PET-MAD 87 of 112 starts of RhCl3* on the clean face broke up, so it may split as it lands. Its state is only the lowest that stayed whole.", "On a rigid slab the saddle has no imaginary mode, so its lowest one is left out of the rates."]}, "run_times": ["a search for a fragment's layers with the learned potential PET-MAD (120 atoms): 3,478 s on 16 vCPUs (AMD EPYC).", "anneals by molecular dynamics, and relaxations with a learned potential, and not DFT (92 atoms): 90 s on one shared H100.", "relaxations with a learned potential, and not DFT (92 atoms): 2 s on one shared H100.", "rev-vdW-DF2 relaxation of a slab in our DFT code, 4 runs (92 atoms): 47 to 129 s each on 16 vCPUs (AMD EPYC).", "rev-vdW-DF2 single point on a slab in our DFT code, with a search for lower electronic states, 4 runs (92 to 96 atoms): 32 to 1,122 s each on 16 vCPUs (AMD EPYC, Intel Xeon).", "a search for a fragment's poses with the learned potential PET-MAD (68 atoms): 788 s on 16 vCPUs (AMD EPYC).", "a search for a step's saddles with the learned potential PET-MAD, 2 runs (68 to 96 atoms): 606 to 3,540 s each on 16 vCPUs (AMD EPYC).", "a search for a fragment's poses among spectators with the learned potential PET-MAD (96 atoms): 1,034 s on 16 vCPUs (AMD EPYC).", "rev-vdW-DF2 search for a saddle and its ends in our DFT code, with the learned potential PET-MAD choosing the steps (96 atoms): 1,010 s on 16 vCPUs (AMD EPYC).", "r²SCAN+rVV10 single point on a slab in our DFT code, with a search for lower electronic states, 2 runs (92 to 96 atoms): 141 to 215 s each on 16 vCPUs (AMD EPYC).", "optB88-vdW single point on a slab in our DFT code, with a search for lower electronic states, 2 runs (92 to 96 atoms): 48 to 56 s each on 16 vCPUs (AMD EPYC).", "RPBE single point on a slab in our DFT code, with a search for lower electronic states, 2 runs (92 to 96 atoms): 48 to 131 s each on 16 vCPUs (AMD EPYC, Intel Xeon).", "rev-vdW-DF2 force constants of an adsorbate by finite differences in our DFT code (96 atoms): 342 s on 16 vCPUs (AMD EPYC)."]}